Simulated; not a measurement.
{"formula": "RbCoMnCl6", "space_group": "P1", "property": "refractive index and optical absorption", "method": {"name": "r²SCAN+U+rVV10 by independent particles, moved to HSE06's gap, without excitons, local fields, phonons or spin–orbit coupling", "program": "dft", "known_error": "We have no test on magnets, and in our tests on 54 other crystals with direct gaps over 1.2 eV, it missed the refractive index measured below the gap by 3% on average."}, "notes": ["The onsets share the error of HSE06's gap. In our tests on 44 magnetic insulators of 3d metals, HSE06 missed the measured gap, mostly an edge of absorption, by 0.7 eV on average, and was usually too wide.", "The remaining notes are on the crystal's structure and ground state.", "In our tests on five chlorides and bromides, the gap in r²SCAN with a U was up to 1.5 eV too narrow.", "r²SCAN+U+rVV10 can choose the wrong magnetic order, or give one to a crystal that really has none."], "caution": "Some of these results are doubtful; see the notes after them.", "values": {"refractive_index_at_long_wavelengths": 1.83, "electronic_permittivity": 3.34, "refractive_index_at_589_nm": 2.07, "refractive_index_at_589_nm_by_polarisation": {"at 43° from c": 1.73, "at 47° from c": 2.01, "at 28° from b": 2.41}, "birefringence_at_long_wavelengths": 0.237, "birefringence_at_589_nm": 0.675, "abbe_number": null, "onset_of_direct_absorption_at_1_per_μm_eV": 2.15, "onset_above_band_gap_eV": 0.34, "onset_of_direct_absorption_at_10_per_μm_eV": 2.2, "direct_absorption_at_589_nm_per_μm": 0.02, "efficiency_of_an_ideal_solar_cell_0.5_μm_thick_by_direct_absorption_percent": 18.3}, "structure": {"cell": {"a": 6.189, "b": 6.175, "c": 7.291, "alpha": 91.13, "beta": 88.47, "gamma": 62.84}, "sites": [["Rb", "1a", 0, 0, 0], ["Co", "1a", 0.3338, 0.3255, 0.5023], ["Mn", "1a", 0.676, 0.6736, 0.4989], ["Cl", "1a", 0.0089, 0.3805, 0.7062], ["Cl", "1a", 0.3745, 1.0098, 0.2948], ["Cl", "1a", 0.3819, 0.6457, 0.6855], ["Cl", "1a", 0.6443, 0.3811, 0.3135], ["Cl", "1a", 0.6467, 1.0044, 0.6777], ["Cl", "1a", 1.0043, 0.6396, 0.3192]], "relaxed_in": "r²SCAN+U+rVV10 (U = 2.3 eV on Co and 1.7 eV on Mn)", "starting_structure": "a calculated one from the Alexandria database"}, "ground_state": {"method": "r²SCAN+U+rVV10", "program": "dft", "energy_above_hull_meV_per_atom": 55, "magnetic_order": "antiferromagnetic"}, "notes_on_the_results": {"notes": ["Every transition is moved up by 1.05 eV, which makes the least direct gap 1.81 eV, as in HSE06. That is also its band gap.", "The transition across r²SCAN+U+rVV10's least direct gap is forbidden or nearly so: its Kane energy 2|p|²/m is under 0.01 eV. No transition at that point up to 3.0 eV higher has a mean Kane energy of 1 eV.", "Direct absorption that is under 1 per μm, but can still matter in a thick piece, begins at the least direct gap of 1.81 eV.", "Some polarisation reaches 1 per μm at 1.84 eV, but from 1.96 to 2.14 eV none does, and only at 2.33 eV do they all. The first polarisation lies at 47° from a and the last at 42° from c, 30° apart. In between, the strongest absorption falls back to 0.03 per μm, at 2.12 eV.", "Up to 9 eV, the mean ε₂, smoothed by 0.1 eV, has 6 peaks, of which the lowest in energy and the most prominent are 0.78 at 2.3 eV, 1.5 at 2.8 eV, 1.6 at 3.6 eV and 1.9 at 6.3 eV.", "Light of 589 nm lies above the direct gap, so the index there is the real part of a complex one, which we haven't tested and which can change fast with the wavelength. The mean index rises by 0.0327 from 656 to 486 nm, for an Abbe number of 33.0, which doesn't count, since the crystal absorbs at or near those wavelengths.", "Sunlight (AM1.5G) offers 19.4 mA/cm² above the band gap of 1.81 eV, of which a film 500 nm thick on a mirror, with no reflection at its front, absorbs 13.3. With only the radiative loss of a perfect absorber with that gap, a film's efficiency would be 18.3%. That is as uncertain as the absorption near the edge.", "The shift exceeds the gap that it corrects, so the strength of the absorption near the edge is uncertain. Where that absorption is strong, the index is uncertain too, even at long wavelengths. In a magnet one shift for all transitions is crude, and those within an ion's own shell, which colour many such crystals, are missing.", "A weaker band lies below the main absorption, and the onset at 1 per μm may be either's.", "The remaining notes are on the crystal's structure and ground state.", "The crystal's relaxation moved far from the starting structure.", "The crystal's structure is within 0.1 Å of space group C2."]}, "run_times": {"this_property": ["HSE06 single point with band energies (18 atoms, 18 k-points, bands at 6 k-points, spin-polarised): 1.9 min on 16 vCPUs (Intel Xeon).", "r²SCAN+U+rVV10 single point with independent-particle optics (18 atoms, 84 k-points, 192 bands, k·p interpolation between the k-points, spin-polarised): 3.1 min on 16 vCPUs (Intel Xeon).", "r²SCAN+U+rVV10 single point with independent-particle optics (18 atoms, 84 k-points, 1 k-point for the optics, 48 empty bands, spin-polarised): 4.3 min on 16 vCPUs (Intel Xeon).", "Together these used 2.5 vCPU-hours."]}}